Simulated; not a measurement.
{"formula": "NiCo4VS8", "space_group": "R3m", "property": "effective masses", "method": {"name": "r²SCAN without spin–orbit coupling or phonons, as the bare bands' conductivity masses, averaged over each edge's carriers at 300 K", "program": "The DFT code and BoltzTraP2 26.3.1", "known_error": "We have no test on magnets, whose masses depend strongly on the functional."}, "notes": ["A carrier's mass is the harmonic mean over directions.", "The distance to the next band is the least at one k-point, among the states within 0.1 eV of the edge.", "The masses are averaged over magnetic domains.", "The moments are held in their order, which a real crystal may have lost at 300 K. Another order, even of nearly the same energy, can halve or double a heavy mass.", "The remaining notes are on the crystal's structure and ground state.", "r²SCAN's large moments can open a gap in a chalcogenide or pnictide of Fe, Co or Ni that is really a metal, as FeSe is, though a real gap may also be over twice as wide.", "r²SCAN can choose the wrong magnetic order, or give one to a crystal that really has none."], "caution": "Some of these results are doubtful; see the notes after them.", "values": {"electron_mass_mₑ": 1.0, "electron_masses_by_direction_mₑ": {"in the ab plane": 1.2, "along c": 0.76}, "electron_density_of_states_mass_mₑ": 1.2, "effective_density_of_conduction_states_at_300_K_per_cm3": 3.2e+19, "distance_to_the_next_conduction_band_of_its_spin_eV": 0.01, "hole_mass_mₑ": 1.6, "hole_masses_by_direction_mₑ": {"in the ab plane": 1.7, "along c": 1.4}, "hole_density_of_states_mass_mₑ": 1.7, "effective_density_of_valence_states_at_300_K_per_cm3": 5.7e+19, "distance_to_the_next_valence_band_of_its_spin_eV": 0.03}, "structure": {"cell": {"a": 6.792, "c": 15.789}, "sites": [["Ni", "3a", 0, 0, 0], ["Co", "3a", 0, 0, 0.2437], ["Co", "9b", 0.1697, 0.8303, 0.4551], ["V", "3a", 0, 0, 0.6521], ["S", "3a", 0, 0, 0.3834], ["S", "3a", 0, 0, 0.864], ["S", "9b", 0.1661, 0.8339, 0.7149], ["S", "9b", 0.1839, 0.8161, 0.2041]], "relaxed_in": "r²SCAN", "starting_structure": "a calculated one from the Alexandria database"}, "ground_state": {"method": "r²SCAN", "program": "dft", "energy_above_hull_meV_per_atom": 29, "magnetic_order": "antiferromagnetic", "kind_of_order_is_decided_in_this_method": false}, "notes_on_the_results": {"notes": ["The gap of these bands, 0.15 eV, is well under HSE06's, 0.53, but HSE06 can overstate the gaps of such compounds, so either may be the nearer.", "The real crystal may be a metal, without these band edges.", "The magnetic cell is twice as large as the crystal's primitive cell. That folds the bands, so the next band can be the same one, brought from another wavevector.", "The remaining notes are on the crystal's structure and ground state.", "The magnetic order is undecided, since the states that were compared may fill their orbitals differently."]}, "run_times": {"this_property": ["r²SCAN single point with band energies, 5 runs (28 atoms, 224 k-points, spin-polarised): from 2.9 min (bands at 42 k-points) to 7.9 min (bands at 320 k-points) on 16 vCPUs, summing to 30 min.", "BoltzTraP2, band interpolation and Boltzmann transport (28 atoms, 16 bands, 542 irreducible k-points): 5 s on 4 vCPUs (AMD EPYC).", "Together these used 8.1 vCPU-hours."]}}